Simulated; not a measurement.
{"formula": "MgCuIn3", "space_group": "P2_1/c", "property": "relaxed structure and formation energy", "method": {"name": "r²SCAN", "program": "dft", "known_error": "On alloys and other crystals with few anions or none in our tests, it missed measured formation enthalpies by 0.05 eV per atom and volumes by 1.5% on average. Its competing phases and elements may have used any of our builds. Put on one zero, their energies agreed within 0.13 meV per atom in nine of ten, but about one magnetic run in fifty ended in another state."}, "notes": ["The hull is built from a list of measured and predicted phases of these elements, in the same method. Most of those were relaxed by a learned potential and then loosely by DFT, which in a few left the potential's cell as it was.", "In our tests the cohesive energies of 22 transition metals missed by 0.4 eV per atom on average, and a compound carries its elements' errors in proportion.", "The states at the Fermi level are averaged over about 0.1 eV.", "A label such as In1 counts that element's sites, in the structure's order.", "The formation energy is relative to hcp Mg, fcc Cu and tetragonal In.", "Our list of phases has no other structure of this formula, so none was compared."], "structure": {"cell": {"a": 8.034, "b": 5.809, "c": 9.406, "beta": 107.26}, "sites": [["Mg", "4e", 0.1229, 0.2469, 0.1556], ["Cu", "4e", 0.1967, 0.0018, 0.4202], ["In", "4e", 0.1295, 0.7454, 0.1583], ["In", "4e", 0.3064, 0.0192, 0.9531], ["In", "4e", 0.4947, 0.5024, 0.1684]], "relaxed_in": "r²SCAN", "before_relaxation": {"source": "a calculated one from the Alexandria database", "space_group": "P2_1/c", "cell": {"a": 8.15, "b": 5.838, "c": 9.588, "beta": 106.96}, "sites": [["Mg", "4e", 0.1269, 0.2479, 0.1563], ["Cu", "4e", 0.1952, 0.0007, 0.4203], ["In", "4e", 0.1225, 0.7473, 0.1564], ["In", "4e", 0.3054, 0.0113, 0.9519], ["In", "4e", 0.4953, 0.5009, 0.1685]]}}, "values": {"formation_energy_eV_per_atom": -0.039, "energy_above_hull_meV_per_atom": 62, "cohesive_energy_eV_per_atom": 2.6, "band_gap_eV": 0.0, "states_at_fermi_level_per_eV_per_atom": 0.3, "unenhanced_sommerfeld_coefficient_mJ_per_K2_per_mol_of_atoms": 0.71, "density_g_per_cm3": 6.85, "volume_Å3_per_atom": 20.96, "magnetic_order": "none", "dimensions_of_bonding": 3, "is_polar": false, "nearest_neighbours_Å": {"Mg–Cu": 2.77, "Cu–In": 2.79}, "neighbours": {"Mg": "3 Cu (1 at 2.77 and 2 at 2.86 Å) and 8 In at 2.90 to 3.34 Å", "Cu": "3 Mg (1 at 2.77 and 2 at 2.86 Å) and 7 In at 2.79 to 3.14 Å", "In1": "3 Cu (1 at 2.79, 1 at 2.84 and 1 at 2.87 Å), 4 Mg (1 at 2.90, 1 at 2.91 and 2 at 3.05 Å) and 5 In at 3.12 to 3.61 Å [distorted anticuboctahedron]", "In2": "2 Cu at 2.91 and 3.14 Å, 10 In at 2.98 to 3.76 Å and 2 Mg at 3.04 and 3.07 Å [1 more Mg at 3.64 Å]", "In3": "2 Cu at 2.81 and 2.84 Å (111° apart), 9 In at 3.20 to 3.56 Å and 2 Mg at 3.31 and 3.34 Å"}, "shortest_distances_of_other_pairs_Å": {"Cu–Cu": 3.88}, "lowest_mixture_of_other_formulas": [{"formula": "CuIn2", "space_group": "Fm-3m", "share_of_atoms": 0.6, "formation_energy_eV_per_atom": -0.078, "structure_is_by_analogy": true}, {"formula": "MgIn", "space_group": "P4/mmm", "share_of_atoms": 0.4, "formation_energy_eV_per_atom": -0.136, "structure_is_from": "the Materials Project"}], "energy_above_that_mixture_meV_per_atom": 62}, "notes_on_the_results": {"notes": ["DFT reaches this structure both by itself and after a learned potential has taken the relaxation's first steps. No distortion of lower symmetry was looked for, except any that an order of spins or orbitals brings, so the crystal may be unstable against one.", "No moments survive from a start with parallel spins."]}, "run_times": {"relaxation_and_ground_state": ["The learned potential PET-MAD, first guess at the structure, which DFT may not use (20 atoms): 9 s on 4 vCPUs (AMD EPYC).", "r²SCAN single point, 2 runs (20 atoms, 24 k-points, spin-polarised): 36 to 55 s each on 4 vCPUs (Intel Xeon).", "r²SCAN single point, 3 runs (20 atoms): from 14 s (80 k-points, light settings) to 25 s (80 k-points, spin-polarised, light settings) on 16 vCPUs (Intel Xeon), summing to 63 s.", "r²SCAN relaxation, 3 runs (20 atoms): from 16 s (36 k-points, 4 steps) to 53 s (240 k-points, 6 steps) on 16 vCPUs (Intel Xeon), summing to 1.9 min.", "r²SCAN single point with band energies (20 atoms, 120 k-points, bands at 175 k-points): 44 s on 16 vCPUs (Intel Xeon).", "Together these used 65 vCPU-minutes."]}}